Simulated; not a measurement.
{"formula": "K2HgCdF6", "space_group": "P2_1/c", "property": "refractive index and optical absorption", "method": {"name": "r²SCAN by independent particles, moved to HSE06's gap, without excitons, local fields, phonons or spin–orbit coupling", "program": "dft", "known_error": "In our tests on 54 crystals with direct gaps over 1.2 eV, it missed the refractive index measured below the gap by 3% on average, while Abbe numbers were about a quarter too high, and absorption near the edge was often only half the measured."}, "notes": ["If p, d or f levels of Hg form a band edge, spin–orbit coupling mixes them, which can brighten a weak or forbidden transition, though not one that parity forbids.", "The onsets share the error of HSE06's gap. In our tests on 31 oxides and halides of Zn, Cd, Ga, In, Ge, Sn or Sb, HSE06's gap was nearly always narrower than the measured one, by 0.55 eV on average.", "The remaining notes are on the crystal's structure and ground state.", "The gap of a halide in r²SCAN is typically 25 to 35% too narrow, by our tests."], "caution": "Some of these results are doubtful; see the notes after them.", "values": {"refractive_index_at_long_wavelengths": 1.54, "electronic_permittivity": 2.36, "refractive_index_at_589_nm": 1.55, "birefringence_at_long_wavelengths": 0.002, "birefringence_at_589_nm": 0.002, "abbe_number": 47, "onset_of_direct_absorption_at_1_per_μm_eV": 5.63, "onset_above_band_gap_eV": 1.73, "onset_of_direct_absorption_at_10_per_μm_eV": 5.9, "direct_absorption_at_589_nm_per_μm": 0, "efficiency_of_an_ideal_solar_cell_0.5_μm_thick_by_direct_absorption_percent": 0.0}, "structure": {"cell": {"a": 6.11, "b": 6.286, "c": 10.62, "beta": 125.1}, "sites": [["K", "4e", 0.2641, 0.0505, 0.7499], ["Hg", "2a", 0, 0, 0], ["Cd", "2d", 0.5, 0, 0.5], ["F", "4e", 0.1626, 0.0334, 0.2543], ["F", "4e", 0.256, 0.7023, 0.0471], ["F", "4e", 0.3507, 0.2121, 0.05]], "relaxed_in": "r²SCAN", "starting_structure": "a calculated one from the Alexandria database"}, "ground_state": {"method": "r²SCAN", "program": "dft", "energy_above_hull_meV_per_atom": 4, "magnetic_order": "none"}, "notes_on_the_results": {"notes": ["Every transition is moved up by 1.29 eV, which makes the least direct gap 3.90 eV, as in HSE06. That is also its band gap.", "The transition across r²SCAN's least direct gap, at Γ, is forbidden or nearly so: its Kane energy 2|p|²/m is under 0.01 eV. The first transition at that point whose mean Kane energy is 1 eV or more lies 1.87 eV higher.", "Direct absorption that is under 1 per μm, but can still matter in a thick piece, begins at the least direct gap of 3.90 eV.", "The polarisations' onsets lie close together: their spread, from where one reaches 1 per μm to where all do, is 0.02 eV.", "Up to 11 eV, the mean ε₂, smoothed by 0.1 eV, has peaks of 1.5 at 6.3 eV, 1.9 at 8.1 eV and 1.1 at 10.1 eV.", "Spin–orbit coupling, which is left out, narrows the least direct gap by 0.08 eV, and may move the onsets by as much."]}, "run_times": {"this_property": ["HSE06 single point with band energies (20 atoms, 36 k-points, bands at 6 k-points): 24 s on 16 vCPUs (Intel Xeon).", "r²SCAN single point with independent-particle optics (20 atoms, 60 k-points, 168 bands, k·p interpolation between the k-points): 50 s on 4 vCPUs (AMD EPYC).", "r²SCAN single point with independent-particle optics (20 atoms, 60 k-points, 1 k-point for the optics, 34 empty bands): 18 s on 4 vCPUs (AMD EPYC).", "Together these used 11 vCPU-minutes."]}}